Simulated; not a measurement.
{"formula": "La3Zn3SbSi2O14", "space_group": "P321", "property": "relaxed structure and formation energy", "method": {"name": "r²SCAN", "program": "dft", "known_error": "On oxides and halides in our tests, it missed measured formation enthalpies by 0.07 eV per atom and volumes by 1% on average. Its competing phases and elements may have used any of our builds. Put on one zero, their energies agreed within 0.13 meV per atom in nine of ten, but about one magnetic run in fifty ended in another state."}, "notes": ["The values with spin–orbit coupling rest on a further run, with no atom moved. All the others leave it out.", "The hull is built from a list of measured and predicted phases of these elements, in the same method. Most of those were relaxed by a learned potential and then loosely by DFT, which in a few left the potential's cell as it was.", "A label such as O1 counts that element's sites, in the structure's order.", "Our list of phases has no other structure of this formula, so none was compared.", "The gap in r²SCAN is typically 20 to 30% too narrow, by our tests."], "caution": "Some of these results are doubtful; see the notes after them.", "values": {"formation_energy_eV_per_atom": -2.769, "energy_above_hull_meV_per_atom": 2, "cohesive_energy_eV_per_atom": 5.72, "band_gap_eV": 3.99, "gap_is_direct": false, "least_direct_gap_eV": 4.06, "density_g_per_cm3": 5.51, "volume_Å3_per_atom": 13.29, "magnetic_order": "none", "formation_energy_with_spin_orbit_eV_per_atom": -2.768, "band_gap_with_spin_orbit_eV": 3.99, "least_direct_gap_with_spin_orbit_eV": 4.06, "dimensions_of_bonding": 3, "is_polar": false, "nearest_neighbours_Å": {"Si–O": 1.62, "Zn–O": 1.9, "Sb–O": 1.99, "La–O": 2.37}, "neighbours": {"La": "8 O (4 at 2.37 to 2.45 and 4 at 2.77 to 2.91 Å)", "Zn": "4 O (2 at 1.90 and 2 at 2.00 Å) [ZnO₄, with angles of 99, 100, 108 and 137°]", "Sb": "6 O at 1.99 Å [SbO₆ octahedron, angles 81 to 98°]", "Si": "4 O (1 at 1.62 and 3 at 1.64 Å) [SiO₄ tetrahedron, angles 104 to 115°]", "O1": "1 Si at 1.62 Å and 3 La at 2.77 Å", "O2": "1 Zn at 1.90 Å, 1 Sb at 1.99 Å (Zn–O–Sb 114°) and 1 La at 2.37 Å", "O3": "1 Si at 1.64 Å, 1 Zn at 2.00 Å (Si–O–Zn 124°) and 2 La at 2.45 and 2.91 Å"}, "shortest_distances_of_other_pairs_Å": {"Zn–Si": 3.21, "Zn–Sb": 3.27, "La–Si": 3.36, "Zn–Zn": 3.47, "La–Sb": 3.51, "La–Zn": 3.77}, "lowest_mixture_of_other_formulas": [{"formula": "La2Si2O7", "space_group": "P-1", "share_of_atoms": 0.478, "formation_energy_eV_per_atom": -3.49, "structure_is_from": "the Materials Project"}, {"formula": "La3Zn2Sb3O14", "space_group": "R-3m", "share_of_atoms": 0.319, "formation_energy_eV_per_atom": -2.415, "structure_is_by_analogy": true}, {"formula": "ZnO", "space_group": "P6_3mc", "share_of_atoms": 0.203, "formation_energy_eV_per_atom": -1.636, "structure_is_from": "the Materials Project"}], "energy_above_that_mixture_meV_per_atom": 2}, "structure": {"cell": {"a": 8.27, "c": 5.162}, "sites": [["La", "3e", 0.4244, 0, 0], ["Zn", "3f", 0.7575, 0, 0.5], ["Sb", "1a", 0, 0, 0], ["Si", "2d", "1/3", "2/3", 0.5578], ["O", "2d", "1/3", "2/3", 0.243], ["O", "6g", 0.0876, 0.2271, 0.2176], ["O", "6g", 0.1618, 0.682, 0.691]], "relaxed_in": "r²SCAN", "before_relaxation": {"source": "a calculated one from the Open Quantum Materials Database", "space_group": "P321", "cell": {"a": 8.243, "c": 5.163}, "sites": [["La", "3e", 0.4265, 0, 0], ["Zn", "3f", 0.7585, 0, 0.5], ["Sb", "1a", 0, 0, 0], ["Si", "2d", "1/3", "2/3", 0.5574], ["O", "2d", "1/3", "2/3", 0.2409], ["O", "6g", 0.085, 0.229, 0.2187], ["O", "6g", 0.1596, 0.6798, 0.6938]]}}, "notes_on_the_results": {"notes": ["A learned potential took the relaxation's first steps, and DFT finished it. Its relaxation looked for no distortion of lower symmetry, except any that an order of spins or orbitals brings. A separate calculation of its harmonic phonons, in the same method, gave an imaginary mode. That may mean that the crystal would distort at 0 K. These values are for the structure as given.", "Through its 8 O, La shares edges with 4 La, 1 Sb and 2 Si, and corners with 6 Zn and 2 Si. Through its 4 O, Zn shares corners with 6 La, 2 Sb and 2 Si. Through its 6 O, Sb shares edges with 3 La, and corners with 6 Zn. Through its 4 O, Si shares edges with 3 La, and corners with 3 La and 3 Zn.", "The formation energy is relative to double hcp La, hcp Zn, rhombohedral Sb, diamond Si and O₂ molecules.", "No moments survive from a start with parallel spins.", "The band gap is indirect, from H to Γ. The least direct gap lies at Γ."]}, "run_times": {"relaxation_and_ground_state": ["The learned potential PET-MAD, first guess at the structure, which DFT may not use (23 atoms): 11 s on 4 vCPUs (AMD EPYC).", "r²SCAN single point, 3 runs (23 atoms): from 15 s (36 k-points) to 37 s (175 k-points) on 4 vCPUs (AMD EPYC), summing to 86 s.", "r²SCAN relaxation (23 atoms, 36 k-points, 6 steps): 40 s on 4 vCPUs (AMD EPYC).", "r²SCAN single point with band energies (23 atoms, 36 k-points, bands at 58 k-points): 18 s on 16 vCPUs (AMD EPYC).", "r²SCAN single point with band energies (23 atoms, 36 k-points, bands at 24 k-points): 33 s on 4 vCPUs (AMD EPYC).", "r²SCAN+SOC single point with band energies (23 atoms, 36 k-points, bands at 10 k-points): 29 s on 16 vCPUs (AMD EPYC).", "Together these used 24 vCPU-minutes."]}}